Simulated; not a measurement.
{"formula": "C14H11Cl3N4O2", "space_group": "P-1", "property": "electric field gradients and quadrupole couplings", "method": {"name": "r²SCAN+rVV10", "program": "dft", "known_error": "In our tests on 74 crystals, 83 quadrupole couplings of various elements lay typically 10% from the measured ones, and within 25% four times in five, though small ones can be far off."}, "notes": ["The gradients are for atoms at rest. Vzz is the tensor's principal value of largest size. A coupling is the size of eQVzz/h, for the isotope's tabulated quadrupole moment Q (Stone, IAEA, INDC(NDS)-0833, 2021). A site's number counts its element's sites in the structure's order.", "Our tests had no ²H, and no ¹⁴N in a molecule. Where water or a CH₃, NH₃ or NH₄ group turns, a measured coupling is an average, and can be far smaller.", "The remaining notes are on the crystal's structure and ground state.", "In a crystal of molecules, the gap in r²SCAN+rVV10 was typically 35 to 45% narrower than by G₀W₀ in our tests."], "caution": "Some of these results are doubtful; see the notes after them.", "values": {"sites": {"C1": {"Vzz_1e21_V_per_m2": -3.36, "asymmetry": 0.79}, "C2": {"Vzz_1e21_V_per_m2": 2.5, "asymmetry": 0.31}, "C3": {"Vzz_1e21_V_per_m2": 1.73, "asymmetry": 0.29}, "C4": {"Vzz_1e21_V_per_m2": 2.46, "asymmetry": 0.06}, "C5": {"Vzz_1e21_V_per_m2": -1.77, "asymmetry": 0.28}, "C6": {"Vzz_1e21_V_per_m2": 3.97, "asymmetry": 0.56}, "C7": {"Vzz_1e21_V_per_m2": 1.39, "asymmetry": 0.26}, "C8": {"Vzz_1e21_V_per_m2": 3.1, "asymmetry": 0.04}, "C9": {"Vzz_1e21_V_per_m2": -2.51, "asymmetry": 0.94}, "C10": {"Vzz_1e21_V_per_m2": 3.87, "asymmetry": 0.16}, "C11": {"Vzz_1e21_V_per_m2": -3.43, "asymmetry": 0.86}, "C12": {"Vzz_1e21_V_per_m2": 2.6, "asymmetry": 0.35}, "C13": {"Vzz_1e21_V_per_m2": -1.77, "asymmetry": 0.92}, "C14": {"Vzz_1e21_V_per_m2": 3.81, "asymmetry": 0.18}, "H1": {"Vzz_1e21_V_per_m2": 2.55, "asymmetry": 0.06, "isotope": "2H", "quadrupole_coupling_size_MHz": 0.176, "highest_NQR_line_MHz": 0.135}, "H2": {"Vzz_1e21_V_per_m2": 2.94, "asymmetry": 0.06, "isotope": "2H", "quadrupole_coupling_size_MHz": 0.203, "highest_NQR_line_MHz": 0.156}, "H3": {"Vzz_1e21_V_per_m2": 2.86, "asymmetry": 0.04, "isotope": "2H", "quadrupole_coupling_size_MHz": 0.197, "highest_NQR_line_MHz": 0.15}, "H4": {"Vzz_1e21_V_per_m2": 2.76, "asymmetry": 0.08, "isotope": "2H", "quadrupole_coupling_size_MHz": 0.191, "highest_NQR_line_MHz": 0.147}, "H5": {"Vzz_1e21_V_per_m2": 2.62, "asymmetry": 0.08, "isotope": "2H", "quadrupole_coupling_size_MHz": 0.181, "highest_NQR_line_MHz": 0.14}, "H6": {"Vzz_1e21_V_per_m2": 2.82, "asymmetry": 0.05, "isotope": "2H", "quadrupole_coupling_size_MHz": 0.195, "highest_NQR_line_MHz": 0.149}, "H7": {"Vzz_1e21_V_per_m2": 2.74, "asymmetry": 0.07, "isotope": "2H", "quadrupole_coupling_size_MHz": 0.189, "highest_NQR_line_MHz": 0.145}, "H8": {"Vzz_1e21_V_per_m2": 2.83, "asymmetry": 0.06, "isotope": "2H", "quadrupole_coupling_size_MHz": 0.195, "highest_NQR_line_MHz": 0.15}, "H9": {"Vzz_1e21_V_per_m2": 2.77, "asymmetry": 0.05, "isotope": "2H", "quadrupole_coupling_size_MHz": 0.191, "highest_NQR_line_MHz": 0.146}, "H10": {"Vzz_1e21_V_per_m2": 2.75, "asymmetry": 0.08, "isotope": "2H", "quadrupole_coupling_size_MHz": 0.19, "highest_NQR_line_MHz": 0.146}, "H11": {"Vzz_1e21_V_per_m2": 2.69, "asymmetry": 0.09, "isotope": "2H", "quadrupole_coupling_size_MHz": 0.186, "highest_NQR_line_MHz": 0.144}, "O1": {"Vzz_1e21_V_per_m2": -14.0, "asymmetry": 0.39, "isotope": "17O", "quadrupole_coupling_size_MHz": 8.69, "highest_NQR_line_MHz": 2.53}, "O2": {"Vzz_1e21_V_per_m2": -13.9, "asymmetry": 0.45, "isotope": "17O", "quadrupole_coupling_size_MHz": 8.61, "highest_NQR_line_MHz": 2.49}, "N1": {"Vzz_1e21_V_per_m2": -7.17, "asymmetry": 0.49, "isotope": "14N", "quadrupole_coupling_size_MHz": 3.54, "highest_NQR_line_MHz": 3.1}, "N2": {"Vzz_1e21_V_per_m2": -6.8, "asymmetry": 0.05, "isotope": "14N", "quadrupole_coupling_size_MHz": 3.36, "highest_NQR_line_MHz": 2.56}, "N3": {"Vzz_1e21_V_per_m2": -8.15, "asymmetry": 0.06, "isotope": "14N", "quadrupole_coupling_size_MHz": 4.03, "highest_NQR_line_MHz": 3.08}, "N4": {"Vzz_1e21_V_per_m2": -7.63, "asymmetry": 0.09, "isotope": "14N", "quadrupole_coupling_size_MHz": 3.77, "highest_NQR_line_MHz": 2.92}, "Cl1": {"Vzz_1e21_V_per_m2": 35.2, "asymmetry": 0.12, "Vzz_axis": "towards a neighbouring C", "isotope": "35Cl", "quadrupole_coupling_size_MHz": 69.6, "highest_NQR_line_MHz": 34.9}, "Cl2": {"Vzz_1e21_V_per_m2": 37.0, "asymmetry": 0.15, "Vzz_axis": "towards a neighbouring C", "isotope": "35Cl", "quadrupole_coupling_size_MHz": 73.2, "highest_NQR_line_MHz": 36.7}, "Cl3": {"Vzz_1e21_V_per_m2": 34.6, "asymmetry": 0.14, "Vzz_axis": "towards a neighbouring C", "isotope": "35Cl", "quadrupole_coupling_size_MHz": 68.4, "highest_NQR_line_MHz": 34.3}}}, "structure": {"cell": {"a": 8.325, "b": 8.498, "c": 11.395, "alpha": 72.43, "beta": 70.25, "gamma": 80.63}, "sites": [["C", "2i", -0.0136, 0.463, 0.3335], ["C", "2i", -0.0107, 0.6125, 0.3579], ["C", "2i", 0.0786, 0.2592, 0.0612], ["C", "2i", 0.0965, 0.9062, 0.7798], ["C", "2i", 0.1314, 0.8786, 0.8947], ["C", "2i", 0.1293, 0.1942, 0.2794], ["C", "2i", 0.1347, 0.3652, 0.2907], ["C", "2i", 0.1448, 0.671, 0.3381], ["C", "2i", 0.1943, 0.0074, 0.661], ["C", "2i", 0.3024, 0.911, 0.023], ["C", "2i", 0.2885, 0.4317, 0.2696], ["C", "2i", 0.2962, 0.5811, 0.2927], ["C", "2i", 0.3712, 0.0411, 0.7908], ["C", "2i", 0.4479, 0.1722, 0.5625], ["H", "2i", 0.0599, 0.1175, 0.3735], ["H", "2i", 0.1298, 0.3215, 0.6034], ["H", "2i", 0.1487, 0.7865, 0.3589], ["H", "2i", 0.1859, 0.8757, 0.1018], ["H", "2i", 0.2584, 0.1367, 0.2506], ["H", "2i", 0.3498, 1.0195, 0.0281], ["H", "2i", 0.4004, 0.8092, 0.0295], ["H", "2i", 0.4183, 0.6278, 0.2742], ["H", "2i", 0.4086, 0.1782, 0.4796], ["H", "2i", 0.4423, 0.2962, 0.5739], ["H", "2i", 0.4218, 0.8828, 0.4494], ["O", "2i", 0.17, 0.0419, 0.5551], ["O", "2i", 0.4976, 0.0964, 0.7917], ["N", "2i", 0.0224, 0.7763, 0.9943], ["N", "2i", 0.0416, 0.1864, 0.1896], ["N", "2i", 0.2638, 0.9469, 0.9019], ["N", "2i", 0.3307, 0.0701, 0.6766], ["Cl", "2i", 0.2128, 0.6044, 0.6379], ["Cl", "2i", 0.2429, 0.3832, 0.9795], ["Cl", "2i", 0.4836, 0.3264, 0.2109]], "relaxed_in": "r²SCAN+rVV10", "starting_structure": "a measured one from the Crystallography Open Database"}, "ground_state": {"method": "r²SCAN+rVV10", "program": "dft", "energy_above_hull_meV_per_atom": 285, "magnetic_order": "none"}, "notes_on_the_results": {"notes": ["By Löwdin's projections, Cl1's p orbital along the axis of Vzz holds 1.28 electrons, and the two across it 1.94 each on average; Cl2's p orbital along the axis of Vzz holds 1.24 electrons, and the two across it 1.91 each on average; Cl3's p orbital along the axis of Vzz holds 1.29 electrons, and the two across it 1.93 each on average. These counts move charge from anions to cations, so they compare only between sites with like neighbours, and to about 0.03 electron. In our tests such counts followed large changes of a gradient, but not always those of about 10%.", "Where the asymmetry is near 1, Vzz's sign and axis say little.", "The remaining notes are on the crystal's structure and ground state.", "Its volume ends 6% smaller than in the measured structure from which it began. The calculation leaves out thermal and zero-point expansion."]}, "run_times": {"this_property": ["r²SCAN+rVV10 single point with electric field gradients (68 atoms, 72 k-points): 32 s on 16 vCPUs (AMD EPYC).", "r²SCAN+rVV10 single point (68 atoms, 72 k-points): 60 s on 16 vCPUs (AMD EPYC).", "Together these used 25 vCPU-minutes."]}}